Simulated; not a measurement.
{"formula": "NaCrSnSe4", "space_group": "Pm", "property": "effective masses", "method": {"name": "r²SCAN+rVV10 without spin–orbit coupling or phonons, as the bare bands' conductivity masses, averaged over each edge's carriers at 300 K", "program": "The DFT code and BoltzTraP2 26.3.1", "known_error": "We have no test on magnets, whose masses depend strongly on the functional."}, "notes": ["A carrier's mass is the harmonic mean over directions.", "The distance to the next band is the least at one k-point, among the states within 0.1 eV of the edge.", "The moments are held in their order, which a real crystal may have lost at 300 K. Another order, even of nearly the same energy, can halve or double a heavy mass.", "The remaining notes are on the crystal's structure and ground state.", "Without a U, the gap in r²SCAN+rVV10 of a compound with moments on an open d shell can be several times too narrow.", "r²SCAN+rVV10 can choose the wrong magnetic order, or give one to a crystal that really has none."], "structure": {"cell": {"a": 6.49, "b": 3.783, "c": 7.525, "beta": 109.3}, "sites": [["Na", "1a", 0, 0, 0], ["Cr", "1a", 0.1416, 0, 0.5118], ["Sn", "1b", 0.6443, 0.5, 0.5034], ["Se", "1a", 0.5442, 0, 0.7172], ["Se", "1a", 0.7451, 0, 0.2921], ["Se", "1b", 0.0679, 0.5, 0.7137], ["Se", "1b", 0.2156, 0.5, 0.3094]], "relaxed_in": "r²SCAN+rVV10", "starting_structure": "a calculated one, made by putting other elements into a structure from the Materials Project or the Crystallography Open Database and relaxing it with the learned potential PET-OMat"}, "values": {"electron_mass_mₑ": 0.53, "electron_masses_by_direction_mₑ": {"at 2° from a": 0.33, "along b": 0.52, "at 2° from the normal to the ab plane": 1.4}, "electron_density_of_states_mass_mₑ": 0.62, "effective_density_of_conduction_states_at_300_K_per_cm3": 1.2e+19, "distance_to_the_next_conduction_band_of_its_spin_eV": 1.01, "hole_mass_mₑ": 0.83, "hole_masses_by_direction_mₑ": {"along b": 0.32, "at 2° from a": 2.7, "at 2° from the normal to the ab plane": 14}, "hole_density_of_states_mass_mₑ": 1.9, "effective_density_of_valence_states_at_300_K_per_cm3": 6.6e+19, "distance_to_the_next_valence_band_of_its_spin_eV": 0.01}, "ground_state": {"method": "r²SCAN+rVV10", "program": "dft", "energy_above_hull_meV_per_atom": 8, "magnetic_order": "antiferromagnetic"}, "notes_on_the_results": {"notes": ["The magnetic cell is twice as large as the crystal's primitive cell. That folds the bands, so the next band can be the same one, brought from another wavevector."]}, "run_times": {"this_property": ["r²SCAN+rVV10 single point with band energies, 6 runs (14 atoms, 264 k-points, spin-polarised): from 36 s (bands at 52 k-points) to 3.4 min (bands at 289 k-points) on 16 vCPUs, summing to 14 min.", "BoltzTraP2, band interpolation and Boltzmann transport (14 atoms, 12 bands, 758 irreducible k-points): 44 s on 4 vCPUs (AMD EPYC).", "Together these used 3.8 vCPU-hours."]}}